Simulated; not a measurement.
{"formula": "KNiIO6", "space_group": "P312", "property": "effective masses", "method": {"name": "r²SCAN without spin–orbit coupling or phonons, as the bare bands' conductivity masses, averaged over each edge's carriers at 300 K", "program": "The DFT code and BoltzTraP2 26.3.1"}, "notes": ["A carrier's mass is the harmonic mean over directions.", "The distance to the next band is the least at one k-point, among the states within 0.1 eV of the edge.", "Spin–orbit coupling on its heavy atoms can change the masses markedly.", "Coordinates of k are in the reciprocal axes of the conventional cell.", "The remaining notes are on the crystal's structure and ground state.", "The gap in r²SCAN is typically 20 to 30% too narrow, by our tests."], "caution": "Some of these results are doubtful; see the notes after them.", "values": {"electron_mass_mₑ": 5.1, "electron_masses_by_direction_mₑ": {"in the ab plane": 3.6, "along c": 29}, "electron_density_of_states_mass_mₑ": 8.5, "effective_density_of_conduction_states_at_300_K_per_cm3": 6.2e+20, "conduction_bottom_at": "near k = (0.67, −0.33, 0.1)", "distance_to_the_next_conduction_band_eV": 0.3, "hole_mass_mₑ": 7.0, "hole_masses_by_direction_mₑ": {"in the ab plane": 5.0, "along c": 29}, "hole_density_of_states_mass_mₑ": 9.6, "effective_density_of_valence_states_at_300_K_per_cm3": 7.5e+20, "valence_top_at": "near k = (0.67, −0.33, 0.1)", "distance_to_the_next_valence_band_eV": 0.18}, "structure": {"cell": {"a": 4.954, "c": 6.076}, "sites": [["K", "1a", 0, 0, 0], ["Ni", "1d", "1/3", "2/3", 0.5], ["I", "1f", "2/3", "1/3", 0.5], ["O", "6l", 0.0028, 0.3769, 0.6733]], "relaxed_in": "r²SCAN", "starting_structure": "a calculated one from the Materials Project"}, "ground_state": {"method": "r²SCAN", "program": "dft", "energy_above_hull_meV_per_atom": 0, "magnetic_order": "none"}, "notes_on_the_results": {"notes": ["The gap of these bands, 1.77 eV, is well under HSE06's with spin–orbit coupling, 3.25, but HSE06 can overstate the gaps of such compounds, so either may be the nearer."], "on_the_method": {"known_error": "We have no test on bands as narrow as its electrons' and holes', whose masses depend strongly on the functional, and whose real carriers often hop as small polarons."}}, "run_times": {"this_property": ["r²SCAN single point with band energies, 3 runs (9 atoms, 81 k-points): from 8 s (bands at 2 k-points) to 21 s (bands at 137 k-points) on 4 vCPUs (AMD EPYC), summing to 45 s.", "r²SCAN single point with band energies, 2 runs (9 atoms, 81 k-points, bands at 320 k-points): 13 s each on 16 vCPUs (AMD EPYC).", "BoltzTraP2, band interpolation and Boltzmann transport (9 atoms, 4 bands, 182 irreducible k-points): 6 s on 4 vCPUs (AMD EPYC).", "Together these used 10 vCPU-minutes."]}}